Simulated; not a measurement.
{"material": "Imm2 Cu₂SnTe₃(101) on P4₂/mnm TaO₂(100)", "family": "joints between two conductors", "design": {"substrate": "TaO2", "film": "Cu2SnTe3", "fit": 1}, "method": "One abrupt interface between two stoichiometric slabs in vacuum, at 0 K, with the film strained to the substrate. Indices are on the axes of each space group's standard setting. Each crystal was relaxed beforehand in r²SCAN+rVV10 in VASP. The learned potential PET-MAD ranked its faces and endings, and with D3 chose the arrangement, and but for magnetic metals and some other magnets set the film's thinning and inner displacements and each slab's far face, which DFT holds as they are. r²SCAN+rVV10 in our DFT code (PAW, 480 eV, dipole correction) relaxed up to 6 Å on each side of the interface, and the same atoms of each slab alone, for up to three pairs of endings. The values are those of the pair with the highest work of separation less the cost of its two cuts, which is the potential's less what the bare slabs gain in DFT.", "check_against_measurements": {"summary": "The works were compared with published values for 30 pairs. The 6 pairs of solid elements, whose values rest on estimated surface energies, were 0.27 J/m² off (root mean square), but the 24 of a metal on a carbide, nitride or boride, mostly measured as liquid drops and then raised by 28% (the median by which the solid metals' calculated surface energies exceed their liquids' measured surface tensions), were 1.3 J/m² too high on average, and their differences hardly beat predicting none (1.15 against 1.26 J/m²). The work functions of 41 faces, nearly all of elements, were 0.31 eV off, and 0.11 eV too low on average. Works between other compounds, and the distance, are unchecked. About a fifth of the library was added after this comparison: most of its magnets, ordered alloys and semimetals, every crystal of over 24 atoms, and those with Pr, Nd or a noble gas.", "properties": {"work of separation": {"bar": "missed, with an error in a change of 1.18 J/m², against a bar of 0.45 and 1.44 for predicting no change", "least_change_taken_as_resolved": "1.45 J/m²"}, "contact potential": {"bar": "missed, with an error in a change of 0.41 eV, against a bar of 0.30 and 0.82 for predicting no change", "least_change_taken_as_resolved": "0.45 eV"}}}, "warnings": ["Nothing tests how far the two crystals would react in time, or whether this interface could be grown. Other faces, endings or oxygen contents can give very different values."], "caution": "Some of these results are doubtful; see the notes after them.", "substrate": {"formula": "TaO2", "space_group": "P4_2/mnm", "lattice_lengths_A": [4.948, 4.948, 2.853], "face": "(100)", "cells_in_the_ending": 1, "outer_planes_before_relaxing": "O, Ta at 1.1 Å, O at 2.1 Å, O at 2.5 Å", "on_the_relaxed_bare_face": "each element's outermost atom lies at a depth of 0.0 Å for O and 1.3 Å for Ta", "bare_work_function_eV": 4.56}, "film": {"formula": "Cu2SnTe3", "space_group": "Imm2", "lattice_lengths_A": [4.349, 12.919, 6.039], "face": "(101)", "cells_in_the_ending": 1, "outer_planes_before_relaxing": "Cu₂Sn, Te₃ at 0.9 Å", "on_the_relaxed_bare_face": "each element's outermost atom lies at a depth of 0.0 Å for Sn, 1.2 Å for Cu and 1.3 Å for Te", "note": "The lattice lengths are the unstrained crystal's, and the bare levels the strained film's.", "bare_work_function_eV": 4.49}, "fit": "2 cells of Cu₂SnTe₃(101) on 7 of TaO₂(100), with [11-1] along [012], in 98.8 Å² and 153 atoms; the film is strained by +1.5% and +1.3% in the plane and −0.9% along its normal", "values": {"work_of_separation_J_per_m2": 0.42, "shortest_distance_across_A": 2.07, "contact_potential_eV": -0.07}, "standard_errors": {}, "definitions": {"work_of_separation_J_per_m2": "The energy to part the interface into two relaxed slabs, with the film still strained.", "shortest_distance_across_A": "The shortest distance between an atom of the substrate and one of the film.", "contact_potential_eV": "The film's work function less the substrate's, on the bare faces that join."}, "search": ["the learned potential PET-MAD, with D3's dispersion, relaxed 32 placings, and has a work of separation of 0.29 J/m² for this one", "TaO₂ ends, before relaxing and in one cell of its face, in O, Ta at 1.1 Å, O at 2.1 Å, O at 2.5 Å", "Cu₂SnTe₃ ends, before relaxing and in one cell of its face, in Cu₂Sn, Te₃ at 0.9 Å"], "other_endings": [], "bonding": "shortest distance across 2.07 Å (Cu–O, the film's atom first); contacts within 1.17 times their covalent radii and 0.7 Å of both atoms' shortest: Cu–O 1.0 per nm² at 2.07 Å, Sn–O 1.0 per nm² at 2.14 Å, Sn–Ta 1.0 per nm² at 3.23 Å", "structure": {"cell_A": [[-5.707, 4.948, 0.0], [-8.56, -9.896, 0.0], [0.0, 0.0, 40.32]], "symbols": "O Ta O O Ta O O Ta O O Ta O O Ta O O Ta O O Ta O O Ta O O Ta O O Ta O O Ta O O Ta O O Ta O O Ta O O Ta O O Ta O O Ta O O Ta O O Ta O O Ta O O Ta O O Ta O O Ta O O Ta O O Ta O O Ta O O Ta O O Ta O O Ta O O Ta O O Ta O O Ta O O Ta O O Ta O O Ta O Te Te Te Sn Cu Cu Te Te Te Sn Cu Cu Te Te Te Sn Cu Cu Te Te Te Sn Cu Cu Te Te Te Sn Cu Cu Te Te Te Sn Cu Cu Te Te Te Sn Cu Cu Te Te Te Sn Cu Cu", "substrate_atoms": 105, "positions_from_the_learned_potential_A": [[-9.98, -4.56, 7.42], [-11.41, -5.0, 8.66], [-9.98, -1.33, 9.35], [-11.42, -3.67, 10.01], [-9.99, -2.49, 11.04], [-5.71, -6.28, 12.0], [-9.99, -3.85, 12.46], [-11.41, -4.95, 13.5], [-10.0, -1.12, 14.54], [-11.41, -3.59, 14.88], [-10.12, -2.48, 16.02], [-5.73, -6.21, 17.1], [-9.72, -3.55, 17.73], [-11.41, -4.56, 18.22], [-9.83, -0.31, 19.67], [-7.13, -4.56, 7.42], [-8.56, -5.0, 8.66], [-7.13, -1.33, 9.35], [-8.56, -3.67, 10.01], [-7.13, -2.49, 11.04], [-8.56, -1.33, 12.0], [-7.14, -3.85, 12.46], [-8.56, -4.95, 13.5], [-7.12, -1.13, 14.5], [-8.56, -3.55, 15.06], [-7.02, -2.48, 15.93], [-8.52, -1.35, 16.87], [-7.04, -3.68, 17.56], [-8.46, -4.96, 18.33], [-7.13, -0.5, 19.48], [-7.13, 0.39, 7.42], [-8.56, -0.05, 8.66], [-1.42, -1.33, 9.35], [-8.56, 1.28, 10.01], [-7.13, 2.45, 11.04], [-2.86, -1.33, 12.0], [-7.14, 1.1, 12.46], [-8.56, 0.0, 13.5], [-1.42, -1.14, 14.47], [-8.62, 1.32, 14.98], [-7.28, 2.49, 15.91], [-2.82, -1.19, 16.94], [-7.17, 1.36, 17.59], [-8.54, -0.01, 18.22], [-1.52, -0.56, 19.45], [-4.28, -4.56, 7.42], [-5.7, -5.0, 8.66], [-4.28, -1.33, 9.35], [-5.71, -3.67, 10.01], [-4.28, -2.49, 11.04], [-5.71, -1.33, 12.0], [-4.28, -3.85, 12.46], [-5.71, -4.95, 13.5], [-4.29, -1.11, 14.5], [-5.67, -3.61, 14.96], [-4.28, -2.41, 15.97], [-5.76, -1.21, 16.93], [-4.23, -3.58, 17.64], [-5.6, -4.83, 18.42], [-4.38, -0.45, 19.69], [-4.28, 0.39, 7.42], [-5.7, -0.05, 8.66], [-4.28, 3.62, 9.35], [-5.71, 1.28, 10.01], [-4.28, 2.45, 11.04], [-5.71, 3.62, 12.0], [-4.28, 1.1, 12.46], [-5.71, -0.0, 13.5], [-12.85, -6.08, 14.49], [-5.72, 1.4, 15.08], [-4.14, 2.54, 15.97], [-5.77, 3.6, 16.83], [-4.34, 1.52, 17.74], [-5.7, 0.11, 18.28], [-12.86, -5.58, 19.22], [-1.42, 0.39, 7.42], [-2.85, -0.05, 8.66], [-9.98, -6.28, 9.35], [-2.86, 1.28, 10.01], [-9.99, -7.44, 11.04], [-11.42, -6.28, 12.0], [-1.43, 1.1, 12.46], [-2.85, -0.0, 13.5], [-9.97, -6.07, 14.5], [-2.85, 1.33, 14.98], [-10.08, -7.36, 16.0], [-11.42, -6.0, 16.91], [-1.48, 1.28, 17.62], [-3.01, 0.11, 18.32], [-10.0, -5.56, 19.22], [-12.84, -4.56, 7.42], [-5.7, 4.9, 8.66], [-7.13, -6.28, 9.35], [-8.56, -8.61, 10.01], [-7.13, -7.44, 11.04], [-8.56, -6.28, 12.0], [-12.84, -3.85, 12.46], [0.0, 0.0, 13.5], [-7.13, -6.06, 14.55], [-8.56, -8.52, 15.05], [-7.03, -7.44, 16.02], [-8.53, -6.26, 16.93], [-7.42, -8.56, 17.69], [-5.81, 4.82, 18.27], [-7.11, -5.15, 19.7], [-9.79, -5.28, 32.89], [-4.17, 1.57, 32.9], [-8.64, -9.36, 32.89], [-4.68, -1.06, 32.16], [-10.38, -7.65, 32.03], [-7.53, -4.36, 32.03], [-5.96, 2.95, 29.45], [-10.35, -7.45, 29.45], [-4.83, -1.1, 29.26], [-2.2, -0.18, 28.61], [-8.05, -6.79, 28.52], [-12.31, -6.05, 28.53], [-12.1, -6.11, 25.97], [-6.49, 0.81, 25.97], [-2.41, -0.26, 25.73], [-6.93, -1.83, 25.11], [-4.2, 1.5, 24.98], [-9.88, -5.22, 25.05], [-9.75, -5.04, 22.51], [-4.04, 1.76, 22.41], [-7.19, -1.94, 22.25], [-11.56, -3.36, 21.11], [-10.2, -7.46, 22.11], [-6.11, 3.15, 22.16], [-2.65, -2.81, 32.89], [-5.6, -5.85, 32.9], [-7.21, -1.94, 32.89], [-11.82, -3.53, 32.16], [-8.96, -0.22, 32.03], [-6.1, 3.06, 32.03], [-7.39, -4.48, 29.45], [-8.92, -0.03, 29.45], [-11.96, -3.58, 29.26], [-9.34, -2.66, 28.61], [-6.62, 0.63, 28.52], [-5.18, -3.57, 28.53], [-4.96, -3.63, 25.97], [-7.92, -6.61, 25.97], [-9.54, -2.77, 25.8], [-8.32, -9.23, 25.11], [-5.59, -5.98, 25.17], [-2.73, -2.74, 24.98], [-2.64, -2.87, 22.39], [-5.6, -5.99, 22.64], [-8.41, -9.23, 22.27], [-4.54, -0.9, 21.8], [-9.12, -0.27, 21.69], [-7.4, -4.46, 21.74]], "relaxed_positions_A": [[-9.98, -4.56, 7.42], [-11.41, -5.0, 8.66], [-9.98, -1.33, 9.35], [-11.42, -3.67, 10.01], [-9.99, -2.49, 11.04], [-5.71, -6.28, 12.0], [-9.99, -3.85, 12.46], [-11.41, -4.95, 13.5], [-10.0, -1.12, 14.54], [-11.42, -3.61, 14.87], [-10.14, -2.47, 16.02], [-5.7, -6.18, 17.1], [-9.68, -3.64, 17.63], [-11.42, -4.5, 18.15], [-9.78, -0.16, 19.77], [-7.13, -4.56, 7.42], [-8.56, -5.0, 8.66], [-7.13, -1.33, 9.35], [-8.56, -3.67, 10.01], [-7.13, -2.49, 11.04], [-8.56, -1.33, 12.0], [-7.14, -3.85, 12.46], [-8.56, -4.95, 13.5], [-7.11, -1.17, 14.51], [-8.54, -3.57, 15.03], [-7.07, -2.54, 15.92], [-8.49, -1.37, 16.9], [-7.04, -3.74, 17.6], [-8.49, -5.08, 18.34], [-7.12, -0.56, 19.45], [-7.13, 0.39, 7.42], [-8.56, -0.05, 8.66], [-1.42, -1.33, 9.35], [-8.56, 1.28, 10.01], [-7.13, 2.45, 11.04], [-2.86, -1.33, 12.0], [-7.14, 1.1, 12.46], [-8.56, 0.0, 13.5], [-1.42, -1.13, 14.49], [-8.56, 1.3, 14.98], [-7.24, 2.49, 15.93], [-2.83, -1.19, 16.99], [-7.13, 1.34, 17.61], [-8.55, -0.0, 18.22], [-1.52, -0.64, 19.46], [-4.28, -4.56, 7.42], [-5.7, -5.0, 8.66], [-4.28, -1.33, 9.35], [-5.71, -3.67, 10.01], [-4.28, -2.49, 11.04], [-5.71, -1.33, 12.0], [-4.28, -3.85, 12.46], [-5.71, -4.95, 13.5], [-4.31, -1.11, 14.5], [-5.67, -3.61, 15.02], [-4.19, -2.42, 15.96], [-5.75, -1.3, 16.92], [-4.25, -3.51, 17.66], [-5.49, -4.83, 18.46], [-4.4, -0.45, 19.73], [-4.28, 0.39, 7.42], [-5.7, -0.05, 8.66], [-4.28, 3.62, 9.35], [-5.71, 1.28, 10.01], [-4.28, 2.45, 11.04], [-5.71, 3.62, 12.0], [-4.28, 1.1, 12.46], [-5.71, 0.0, 13.5], [-12.87, -6.05, 14.5], [-5.72, 1.36, 15.05], [-4.16, 2.54, 15.98], [-5.76, 3.62, 16.92], [-4.35, 1.48, 17.72], [-5.69, 0.03, 18.25], [-12.81, -5.49, 19.31], [-1.42, 0.39, 7.42], [-2.85, -0.05, 8.66], [-9.98, -6.28, 9.35], [-2.86, 1.28, 10.01], [-9.99, -7.44, 11.04], [-11.42, -6.28, 12.0], [-1.43, 1.1, 12.46], [-2.85, 0.0, 13.5], [-9.97, -6.06, 14.51], [-2.88, 1.29, 14.99], [-10.12, -7.4, 15.99], [-11.41, -6.01, 16.95], [-1.49, 1.26, 17.67], [-3.03, 0.09, 18.36], [-10.02, -5.48, 19.29], [-12.84, -4.56, 7.42], [-5.7, 4.9, 8.66], [-7.13, -6.28, 9.35], [-8.56, -8.61, 10.01], [-7.13, -7.44, 11.04], [-8.56, -6.28, 12.0], [-12.84, -3.85, 12.46], [0.0, 0.0, 13.5], [-7.12, -6.04, 14.56], [-8.59, -8.52, 15.02], [-7.0, -7.44, 16.0], [-8.57, -6.31, 16.94], [-7.45, -8.61, 17.61], [-5.79, 4.82, 18.36], [-7.06, -5.58, 19.45], [-9.8, -5.07, 32.92], [-4.18, 1.78, 32.93], [-8.65, -9.15, 32.92], [-4.69, -0.85, 32.19], [-10.39, -7.44, 32.06], [-7.54, -4.15, 32.06], [-5.97, 3.15, 29.48], [-10.36, -7.24, 29.49], [-4.84, -0.9, 29.29], [-2.21, 0.02, 28.64], [-8.06, -6.59, 28.55], [-12.32, -5.84, 28.56], [-12.11, -5.9, 26.0], [-6.5, 1.02, 26.0], [-2.41, -0.04, 25.75], [-6.95, -1.62, 25.15], [-4.2, 1.71, 25.02], [-9.89, -5.0, 25.1], [-9.83, -4.87, 22.54], [-4.11, 1.96, 22.42], [-7.23, -1.63, 22.27], [-11.58, -3.16, 21.08], [-10.29, -7.27, 22.04], [-6.14, 3.39, 22.03], [-2.66, -2.6, 32.92], [-5.61, -5.64, 32.93], [-7.22, -1.73, 32.92], [-11.82, -3.32, 32.19], [-8.96, -0.02, 32.06], [-6.11, 3.27, 32.06], [-7.4, -4.27, 29.48], [-8.93, 0.18, 29.49], [-11.97, -3.37, 29.29], [-9.34, -2.45, 28.64], [-6.63, 0.84, 28.55], [-5.18, -3.37, 28.56], [-4.97, -3.43, 26.0], [-7.93, -6.4, 26.0], [-9.57, -2.55, 25.83], [-8.32, -9.01, 25.08], [-5.61, -5.75, 25.18], [-2.75, -2.53, 25.05], [-2.63, -2.65, 22.46], [-5.63, -5.75, 22.64], [-8.47, -9.0, 22.17], [-4.55, -0.72, 21.85], [-9.14, 0.01, 21.73], [-7.48, -4.12, 22.17]], "largest_force_eV_per_A": 0.079}, "notes_on_the_results": {"warnings": ["Cu₂SnTe₃ has few states at its Fermi level, which its faces, strain or doping can therefore move, and it's calculated without spin–orbit coupling."]}, "run_times": ["structure search with the learned potential PET-MAD and D3 (153 atoms): 450 s on 16 vCPUs (AMD EPYC).", "r²SCAN+rVV10 relaxation of a slab in our DFT code, 3 runs (48 to 153 atoms): 42 to 964 s each on 16 vCPUs (AMD EPYC).", "r²SCAN+rVV10 single point of a slab in our DFT code (153 atoms): 670 s on 60 vCPUs (Intel Xeon).", "r²SCAN+rVV10 single point of a slab in our DFT code, 2 runs (48 to 105 atoms): 135 to 361 s each on 16 vCPUs (AMD EPYC, Intel Xeon)."]}